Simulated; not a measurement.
{"material": "amorphous Hf₇₂Sr₂₈ oxynitride with 29% N", "nominal_atomic_percent": {"Hf": 28.77, "N": 17.41, "O": 42.62, "Sr": 11.19}, "how_its_cells_were_made": "The learned potential PET-MAD-S 1.6 cooled 6 melts of about 103 atoms (starting temperature 4500 K) at 98 to 99 K/ps, with its pressure corrected to DFT's, to 45% of their starting temperature, and then to 300 K in a few ps. VASP, in r²SCAN+rVV10 without spin, then relaxed each glass's atoms and volume at 0 K. Springs kept the hot anions from pairing. So fast a quench leaves more disorder than a real glass has, and the composition may really crystallise or unmix.", "cell": "Number 5 of 6. One cell's values scatter about the glass's.", "atoms_in_the_cell": {"Hf": 29, "N": 18, "O": 43, "Sr": 12}, "structure": {"method": "A learned potential's quench, last relaxed in r²SCAN+rVV10 by our DFT code.", "cubic_cell_side_angstrom": 11.459, "positions_angstrom": {"Hf": [[9.92, 9.12, 4.95], [0.61, 5.54, 4.38], [9.87, 4.81, 1.79], [7.6, 3.43, 7.35], [2.8, 11.09, 2.75], [4.61, 2.17, 7.43], [9.49, 3.05, 10.48], [2.81, 10.43, 8.79], [10.79, 8.37, 10.64], [9.87, 6.92, 7.21], [8.15, 1.58, 1.7], [7.61, 11.37, 7.01], [8.51, 11.36, 10.42], [5.43, 6.03, 0.2], [2.3, 7.65, 9.87], [2.48, 0.43, 5.82], [9.86, 10.47, 2.01], [1.49, 10.82, 11.41], [3.7, 8.53, 1.25], [7.02, 7.72, 6.32], [1.96, 5.54, 1.41], [0.57, 8.16, 2.37], [5.12, 3.23, 1.67], [2.67, 3.23, 4.53], [9.03, 5.16, 4.88], [6.22, 3.25, 10.28], [0.09, 5.41, 10.32], [6.08, 2.61, 4.7], [8.34, 6.1, 9.79]], "N": [[8.75, 7.35, 5.27], [9.62, 2.92, 1.1], [9.68, 5.34, 11.3], [8.06, 11.05, 0.96], [5.72, 3.66, 6.5], [10.31, 8.58, 1.2], [1.9, 9.66, 1.69], [7.74, 7.38, 8.16], [6.34, 1.82, 2.69], [4.73, 2.38, 11.4], [2.59, 7.22, 2.48], [3.58, 9.89, 10.7], [0.97, 9.31, 9.81], [10.3, 6.83, 9.24], [2.35, 5.03, 5.43], [8.02, 4.08, 9.36], [1.05, 6.98, 11.45], [10.84, 5.49, 6.01]], "O": [[1.54, 10.6, 7.04], [11.19, 11.41, 0.74], [4.57, 10.25, 2.19], [11.17, 3.62, 9.43], [1.28, 2.11, 5.96], [5.42, 7.45, 1.81], [10.85, 8.59, 6.73], [2.47, 0.81, 1.05], [5.36, 5.08, 9.86], [0.07, 6.0, 2.31], [8.4, 5.17, 6.83], [1.72, 0.46, 9.67], [9.54, 9.75, 9.91], [4.02, 1.82, 5.44], [2.02, 1.23, 3.76], [4.53, 3.68, 3.69], [3.84, 0.24, 7.53], [8.44, 5.59, 2.91], [9.54, 0.87, 3.01], [6.72, 9.68, 6.26], [3.96, 7.26, 11.01], [1.02, 4.12, 0.27], [7.13, 10.91, 8.99], [11.2, 9.9, 3.54], [10.53, 4.07, 3.8], [3.95, 4.95, 1.27], [3.28, 3.26, 8.26], [9.33, 10.78, 6.09], [0.3, 7.58, 4.34], [2.98, 10.34, 4.66], [9.87, 1.15, 9.78], [6.51, 4.33, 0.78], [8.53, 9.55, 3.46], [7.08, 7.11, 11.03], [6.49, 0.86, 5.65], [6.21, 2.09, 8.62], [5.29, 6.92, 5.88], [8.65, 1.71, 7.17], [1.74, 4.06, 2.96], [1.76, 5.94, 8.96], [3.31, 8.45, 8.19], [7.98, 3.33, 4.98], [7.62, 1.86, 11.07]], "Sr": [[1.92, 8.43, 6.01], [5.93, 8.71, 9.34], [6.39, 10.63, 3.85], [10.07, 1.78, 5.15], [5.29, 0.08, 0.22], [4.43, 6.15, 3.81], [10.97, 10.87, 8.22], [2.45, 2.61, 10.46], [7.94, 7.74, 1.89], [0.98, 4.03, 7.42], [4.17, 5.54, 7.58], [0.39, 2.08, 1.98]]}}, "density": {"method": "The volume that VASP's r²SCAN+rVV10 gave after the learned potential's quench.", "known_error": "It was 4% from the measured density (root mean square) in 45 oxide glasses and dense films.", "g_per_cm3": 7.91}, "thermal_conductivity": {"method": "Calculated by the harmonic theory of Allen and Feldman, in r²SCAN+rVV10 without spin, by our plane-wave PAW DFT code. That relaxed the cell's atoms again at its volume, to 0.003 eV/Å, and found its force constants by perturbation theory, at 500 eV and Γ. They were interpolated to 4×4×4 wavevectors, with the long-ranged forces of the Born charges. A mode's diffusivity sums its couplings to the others by the heat flux, and we gave that sum's delta function a Gaussian's standard deviation of 0.99 meV, which is four spacings of the lower half of the modes. The modes have Bose–Einstein statistics, and the structure is frozen at every temperature. Anharmonicity, the long free paths of sound waves, any electrons' heat and a film's interfaces are left out.", "known_error": "It usually reads low, and it failed its check on films. For about 55 bulk oxide glasses at room temperature, it gave a median 0.8 of the measured value, and 0.65 to 1.1 for eight in ten. About a quarter of those were measured as diffusivities, which we multiplied by our own heat capacities. For 19 oxide and nitride films the median was 0.8 too, but that range was 0.5 to 1.6, and it predicted the changes between one laboratory's films no better than assuming none. In–Zn and In–Ga–Zn oxides read 0.45 to 0.75, and no oxide of Hf or Zr could be checked. Other temperatures are nearly unchecked, and the cold values can be much lower still, as Si₃N₄'s was at 100 K.", "at_300_k_w_per_m_k": 0.664, "along_x_y_and_z_at_300_k_w_per_m_k": [0.572, 0.707, 0.713], "by_temperature_w_per_m_k": {"100 K": 0.368, "150 K": 0.479, "200 K": 0.562, "250 K": 0.621, "300 K": 0.664, "400 K": 0.717, "500 K": 0.746, "600 K": 0.763}}, "dielectric_response": {"method": "Perturbation theory in r²SCAN+rVV10 by our DFT code, on a shifted 2×2×2 mesh, with the ions' part from the harmonic modes at Γ. One soft mode can dominate that part in a cell.", "known_error": "These weren't themselves checked against measurements. In 356 oxide cells both constants were a median 2% above those of a method in VASP, whose static constant erred by about 25% against measured oxides. That one was 1.6 to 1.8 times too high for five of nine films with much La or Zr, and only 0.4 to 0.6 of the four highest measured constants, those of Nb₂O₅, SrTa₂O₆, LaLuO₃ and a bismuth borate.", "electronic_dielectric_constant": 4.54, "static_dielectric_constant": 17.1, "mean_born_charges_e": {"Hf": 4.43, "N": -3.0, "O": -2.46, "Sr": 2.62}}, "run_times": ["r²SCAN+rVV10 relaxation, perturbation theory with a field and Allen–Feldman sums in our DFT code (102 atoms): 944 s on 16 vCPUs (AMD EPYC)."]}